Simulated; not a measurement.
{"formula": "K2ZrAs2", "space_group": "Ibam", "property": "refractive index and optical absorption", "method": {"name": "r²SCAN+rVV10 by independent particles, moved to HSE06's gap, without excitons, local fields, phonons or spin–orbit coupling", "program": "dft", "known_error": "In our tests on 54 crystals with direct gaps over 1.2 eV, it missed the refractive index measured below the gap by 3% on average, while Abbe numbers were about a quarter too high, and absorption near the edge was often only half the measured."}, "notes": ["The onsets share the error of HSE06's gap. In our tests on 150 semiconductors to which it gave 1 to 4 eV, HSE06 missed the measured gap by 0.3 eV on average, and was up to about 1 eV too narrow in ionic ones.", "Coordinates of k are in the reciprocal axes of the conventional cell."], "caution": "The crystal's structure or ground state is in some doubt; see the notes after the results.", "structure": {"cell": {"a": 7.387, "b": 13.291, "c": 6.859}, "sites": [["K", "8j", 0.1402, 0.3474, 0], ["Zr", "4a", 0, 0, 0.25], ["As", "8j", 0.1943, 0.1011, 0]], "relaxed_in": "r²SCAN+rVV10", "starting_structure": "a guess, made by putting other elements into another crystal's structure, and relaxing or resizing it with learned potentials"}, "values": {"refractive_index_at_long_wavelengths": 2.58, "electronic_permittivity": 6.67, "refractive_index_at_589_nm": 2.33, "refractive_index_at_589_nm_by_polarisation": {"along a": 2.63, "along b": 2.49, "along c": 1.95}, "birefringence_at_long_wavelengths": 0.771, "birefringence_at_589_nm": 0.685, "abbe_number": null, "onset_of_direct_absorption_at_1_per_μm_eV": 1.47, "onset_above_band_gap_eV": 0.24, "onset_of_direct_absorption_at_10_per_μm_eV": 1.61, "direct_absorption_at_589_nm_per_μm": 17, "efficiency_of_an_ideal_solar_cell_0.5_μm_thick_by_direct_absorption_percent": 27.7}, "ground_state": {"method": "r²SCAN+rVV10", "program": "dft", "energy_above_hull_meV_per_atom": 41, "magnetic_order": "none"}, "notes_on_the_results": {"notes": ["Every transition is moved up by 0.29 eV, which makes the least direct gap 1.26 eV, as in HSE06. The band gap in HSE06 is 1.23 eV, and without phonons nothing is absorbed between the two.", "The transition across r²SCAN+rVV10's least direct gap, at the zone-boundary point k = (0, 1, 0), is forbidden or nearly so: its Kane energy 2|p|²/m is under 0.01 eV. The first transition at that point whose mean Kane energy is 1 eV or more lies 0.24 eV higher.", "Some polarisation reaches 1 per μm at 1.46 eV, and at 1.86 eV all of them do, a spread of 0.40 eV. By axis, it is first reached at 1.83 eV along a, 1.86 eV along b and 1.46 eV along c.", "Up to 8 eV, the mean ε₂, smoothed by 0.1 eV, has peaks of 5.8 at 1.8 eV, 3.4 at 3.0 eV, 9.8 at 3.7 eV and 7.2 at 5.3 eV.", "Light of 589 nm lies above the direct gap, so the index there is the real part of a complex one, which we haven't tested and which can change fast with the wavelength. The mean index doesn't rise from 656 nm to 486, where it is 2.57 and 2.43, so it has no Abbe number.", "Sunlight (AM1.5G) offers 38.7 mA/cm² above the band gap of 1.23 eV, of which a film 500 nm thick on a mirror, with no reflection at its front, absorbs 32.5. With only the radiative loss of a perfect absorber with that gap, a film's efficiency would be 27.7%.", "The remaining notes are on the crystal's structure and ground state.", "At its size, the gap in r²SCAN+rVV10 is typically 20 to 40% too narrow, by our tests, and can be under half the real one."]}, "run_times": {"this_property": ["HSE06 single point with band energies (10 atoms, 48 k-points, bands at 5 k-points): 28 s on 16 vCPUs (Intel Xeon).", "r²SCAN+rVV10 single point with independent-particle optics (10 atoms, 5×5×5 k-mesh, 129 bands, k·p interpolation between the k-points): 2.3 min on 4 vCPUs (Intel Xeon).", "r²SCAN+rVV10 single point with independent-particle optics (10 atoms, 5×5×5 k-mesh, 1 k-point for the optics, 27 empty bands): 67 s on 4 vCPUs (Intel Xeon).", "Together these used 21 vCPU-minutes."]}}